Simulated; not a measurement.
{"formula": "Cu2HgSnS4", "space_group": "I-42m", "property": "point defect", "of": {"defect": "Cu on Hg's site"}, "method": {"name": "r²SCAN supercell at one k-point, searched from several starting structures in PBEsol, corrected for its size, and set against HSE06's band edges", "program": "VASP 6.6.1, with our DFT code for the band edges and the permittivity, and pydefect 0.10.1 for the correction", "known_error": "This sort of defect wasn't checked systematically, but donors' levels deeper than 0.1 eV were 0.4 eV from measured ones on average, and anion vacancies' 0.6 eV; formation energies were 0.5 eV off for Schottky and Frenkel pairs, nearly all in halides, and a like calculation of neutral oxygen vacancies was 0.8 eV off; those tests had no host whose gap r²SCAN closes."}, "notes": ["Charges from +1 to −3 were calculated, in a supercell of 48 atoms whose images lie 10.4 Å apart. There, at one mean-value k-point, away from Γ, VASP relaxed twelve defect structures with PBEsol, and then, with r²SCAN, the best at each charge that the defect held. A relaxation stops, often at its first step in the second functional, once it is predicted to gain under 4 meV more in the first or 8 meV in the second, and that gain is counted. One that runs out of steps may have up to 50 meV left. The size correction (after Kumagai and Oba) uses a static permittivity of 18.3 to 18.4 by axis, from our DFT code's perturbation theory with r²SCAN. That functional gives this crystal next to no gap, so the permittivity is a rough one, from a coarse k-mesh that avoids the points of high symmetry.", "Where Cu has a partly filled d or f shell, its levels are less sure, since r²SCAN misplaces such a shell.", "The remaining notes are on the crystal's structure and ground state.", "r²SCAN puts Cu's and Ag's filled d levels too high, so such a compound's gap is typically 0.6 to 1.1 eV too narrow, and can close."], "caution": "Some of these results are doubtful; see the notes after them.", "structure": {"cell": {"a": 5.587, "c": 10.934}, "sites": [["Cu", "4d", 0, 0.5, 0.25], ["Hg", "2a", 0, 0, 0], ["Sn", "2b", 0, 0, 0.5], ["S", "8i", 0.2399, 0.2399, 0.3588]], "relaxed_in": "r²SCAN", "starting_structure": "a calculated one from the Materials Project"}, "values": {"host_band_gap_eV": 0.69, "stable_charges": [0, -1], "transition_levels": [{"charges": "0/-1", "above_valence_band_eV": 0.04, "below_conduction_band_eV": 0.65, "kind": "probably a shallow acceptor"}], "formation_energy_with_fermi_level_at_valence_band_top_eV": {"0": 0.68, "-1": 0.71}, "formation_energy_with_fermi_level_in_mid_gap_eV": 0.37, "growth_for_these_energies": {"favours_the_defect": "most", "chemical_potentials_from_elements_at_0_K_eV": {"Cu": -0.35, "Hg": 0.0}, "in_equilibrium_with": ["the phases into which the crystal would decompose, in its place", "solid Cu₃SnS₄ from Alexandria"]}, "unpaired_electrons": {"0": 1, "-1": 0}}, "ground_state": {"method": "r²SCAN", "program": "our DFT code", "energy_above_hull_meV_per_atom": 6, "magnetic_order": "none"}, "notes_on_the_results": {"notes": ["Aligned by the mean electrostatic potential, HSE06's valence-band top lies 0.58 eV below r²SCAN's, and its conduction-band bottom 0.11 eV above r²SCAN's, whose gap is 0.00 eV with the supercell's settings. Since its bands meet or nearly do, r²SCAN's edges needn't be the same states as HSE06's, so whatever rests on them is rough. Spin–orbit coupling is left out, and may narrow that gap by up to a few tenths of an eV. Unless it is said below, a deep level stays put while those edges move, so its depth changes by that edge's shift.", "At a charge of 0 the hole has a wide orbital made of the band's own states, so that hole's energy is counted from the valence-band top, and moves with it from r²SCAN to HSE06.", "At a charge of −1, it has 4 S at 2.34 Å, where Hg had 4 S at 2.57 Å. At a charge of 0, with one unpaired electron, it has 4 S at 2.34 Å, where Hg had 4 S at 2.57 Å.", "These energies put the crystal 6 meV per atom above its competing phases of other formulas, which is within the functional's error, so it is taken as level with them, which narrows the chemical potentials' range or fixes them.", "The level (0/−1) is probably shallow, since nearly all of its depth is the correction for the cell's size. Places off the site weren't searched at a charge of −1, and so small an ion may lie lower at one. Only the nearest neighbours are listed, so longer bonds may be left out."]}, "run_times": {"this_property": ["Our DFT code, r²SCAN single point (8 atoms, 75 k-points): 6 s on 4 vCPUs (AMD EPYC).", "Our DFT code, HSE06 single point with band energies, 2 runs (8 atoms, 5×5×5 k-mesh): 45 s (bands at 1 k-point) and 64 s (bands at 3 k-points) on 16 vCPUs (AMD EPYC).", "Our DFT code, HSE06 single point (8 atoms, 5×5×5 k-mesh): 38 s on 16 vCPUs (AMD EPYC).", "Our DFT code, r²SCAN single point with band energies (8 atoms, 147 k-points, bands at 4 k-points): 13 s on 4 vCPUs (Intel Xeon).", "Our DFT code, r²SCAN DFPT permittivity and Born charges with their ground state (8 atoms, 75 k-points): 9.5 min on 4 vCPUs (AMD EPYC).", "Our DFT code, r²SCAN DFPT Γ-point phonons with their ground state (8 atoms, 75 k-points): 7.8 min on 16 vCPUs (AMD EPYC).", "pydefect, finite-size charge corrections, 11 runs: 2 to 3 s each on 4 vCPUs (AMD EPYC), summing to 23 s.", "Its runs, timed or not, include those on the perfect crystal, and any on an element, but not those behind its hull of competing phases."]}}